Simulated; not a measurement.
{"formula": "Mg2SnO4", "space_group": "Pbam", "property": "Mössbauer parameters", "of": {"nucleus": "119Sn"}, "method": {"name": "r²SCAN", "program": "dft", "known_error": "In our tests its isomer shifts missed 27 measured ones by 0.12 mm/s on average, and its splittings were typically a quarter off, and too large for tin(II)."}, "notes": ["The parameters are for atoms at rest. Velocities are for the γ ray of 23.87 keV. The splitting has the sign of eQVzz, for the excited level's tabulated quadrupole moment Q of −132 mb (Stone, IAEA, INDC(NDS)-0833, 2021).", "The isomer shift is against CaSnO₃ or SnO₂, from the density at the nucleus by a straight line that is fitted to the measured shifts of 27 sites. How well it ranks similar crystals hasn't been tested.", "Spin–orbit coupling is left out, which can move the gradients at and beside Sn. In our tests it moved some heavy elements' by next to nothing, and Bi's in Bi₂Se₃ by over half.", "The remaining notes are on the crystal's structure and ground state.", "The gap in r²SCAN is typically 20 to 30% too narrow, by our tests."], "caution": "The crystal's structure or ground state is in some doubt; see the notes after the results.", "structure": {"cell": {"a": 5.149, "b": 9.828, "c": 3.069}, "sites": [["Mg", "4g", 0.0191, 0.288, 0], ["Sn", "2b", 0, 0, 0.5], ["O", "4g", 0.2903, 0.5886, 0], ["O", "4h", 0.2196, 0.8243, 0.5]], "relaxed_in": "r²SCAN", "starting_structure": "a calculated one from the Materials Project"}, "values": {"sites": {"Sn": {"isomer_shift_mm_per_s": 0.15, "quadrupole_splitting_mm_per_s": -0.49, "Vzz_1e21_V_per_m2": 5.46, "asymmetry": 0.68, "Vzz_axis": "at 50° to its shortest bond (to O)"}}}, "ground_state": {"method": "r²SCAN", "program": "dft", "energy_above_hull_meV_per_atom": 43, "magnetic_order": "none"}, "notes_on_the_results": {"notes": ["By Löwdin's projections, Sn's valence shell holds 0.83 s and 1.54 p electrons, of which the p orbital along the axis of Vzz holds 0.50 electrons, and the two across it 0.52 each on average. These counts move charge from anions to cations, so they compare only between sites with like neighbours, and to about 0.03 electron. In our tests an imbalance of under 0.2 electron followed the gradient poorly. In a few test crystals an s electron was worth about +3.6 mm/s of shift, and a p electron −0.4.", "The remaining notes are on the crystal's structure and ground state.", "The crystal's relaxation moved far from the starting structure.", "The crystal lies 43 meV per atom above another structure of this formula, one from Alexandria in space group P4_122."]}, "run_times": {"this_property": ["r²SCAN single point with electric field gradients (14 atoms, 252 k-points): 11 s on 4 vCPUs (AMD EPYC).", "r²SCAN single point (14 atoms, 252 k-points): 13 s on 4 vCPUs (AMD EPYC).", "Together these used 96 vCPU-seconds."]}}